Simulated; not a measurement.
{"step": "Al(N(CH3)2)(hfac)* → Al(hfac)* + N(CH3)2*", "abbreviations": {"hfac": "hexafluoroacetylacetonate, C5HO2F6"}, "face": "η₂-CuAl(001)", "about": "Part of a network of reactions for the thermal atomic layer deposition of CuAl on itself. The slab was cut from the crystal at rev-vdW-DF2's lattice (a = 12.064, b = 4.085, c = 6.914 Å), and is 11.3 Å thick, with its lowest 70% of atoms held and Al and Cu outermost. That cell is monoclinic, with β = 124.9°. In rev-vdW-DF2 it had the lowest surface energy of 43 endings of 6 low-index faces that aren't polar, each in its smallest cell, at chemical potentials midway between those of the film's equilibria with its two neighbouring solids. In rev-vdW-DF2's tests of this slab with Cl, CO and an adatom, a finer k-mesh than the energies' moved an energy of adsorption by up to 0.02 eV (1.6%), a wider cell (where the site was the same) by 0.01 eV (1.1%), and more held layers by 0.05 eV (3.6%), where the percentages are of those energies' mean size. The film is taken to be this form of the crystal, though it may grow in another, or be amorphous.", "method": "Plane-wave PAW DFT in our DFT code. rev-vdW-DF2 made the structures and vibrations, from starts that learned potentials proposed, and r²SCAN+rVV10, optB88-vdW and RPBE are single points on those structures. optB88-vdW is close kin to rev-vdW-DF2, so their agreement shows little, and RPBE has no dispersion, so it binds large fragments too weakly. A star marks what is adsorbed. Each fragment is alone in its cell on a clean face, where a film that grows is crowded and rough. Energies are electronic, with no zero-point energy unless they say so. The slab is Al72Cu66, with its lowest 96 atoms held, in a cell of 1.48 nm² by 30 Å, with a dipole correction. Its k-mesh is 2×2 shifted for structures and 3×3 shifted for energies, which are extrapolated from a Gaussian smearing of 0.2 eV. Each energy had a search for lower electronic states. rev-vdW-DF2's also tested for a magnet, and the other methods have spin only where it found one. Wavenumbers are with the slab held still, so by the reduced mass the stretch of a bond to one of its atoms is too low, by up to about half where that atom is much the lighter. Reactants and products are each at their lowest found, and apart, from runs that aren't among those timed here. Atoms count as bonded within 1.22 times the sum of their covalent radii plus 0.1 Å, and hollows of different stacking aren't told apart.", "search": "The learned potential PET-MAD began 18 scans and 40 guesses with the bonds half made, and refined the lowest, which it also tried at 24 other places. Another learned potential climbed from 32 copies of the lowest tops. DFT tried 2 of the lowest paths, and a lower one may exist. Moves between sites and conformers are taken to be faster than the step. One calculator jumped between all these structures, which is the likely cause of any warning on its trajectory's energy.", "known_errors": ["Against 15 barriers of small molecules on Ru, Rh, Ir and NiAl, derived from measurements (three are those of functionals that match molecular beams, one of them RPBE), the mean absolute error was 0.41 eV (46% of the mean size) in rev-vdW-DF2, 0.50 (55%) in r²SCAN+rVV10, 0.35 (39%) in optB88-vdW and 0.16 (18%) in RPBE. On average rev-vdW-DF2 put the 7 from the gas 0.56 eV (77%) too low, the 5 splittings on the surface 0.29 eV (31%) too low and the 3 recombinations 0.28 eV (22%) too high. In rev-vdW-DF2, 29 differences between them of over 0.2 eV (0.87 on average) were 58% off, and 86% had the right sign. So rev-vdW-DF2 missed our pass mark (0.2 eV and 25%, with differences under 50% off and 85% right in sign). RPBE met it. Trends between faces are barely tested. No measured case had a halogen, a precursor or a large ligand, or was on Mo or a silicide.", "In all 26 whole reactions that were checked against tabulated enthalpies (of metal halides, carbonyls and RuO₄), all four methods put the way from the gaseous precursor to the film too far uphill, by a mean 1.6 to 1.9 eV a molecule (47% to 57% of the mean size). Their spread doesn't show this error, and how it's shared among the steps is unknown.", "A random 162 steps were searched again on PET-MAD alone, about three times as hard and from another seed. In rev-vdW-DF2 its top was over 0.1 eV lower (about 14% of a typical barrier) in 24, and that much higher in 11. Only 10 of the lower ones were converged saddles that lead to the products, and those were at most 0.5 eV lower.", "As a test of the program alone, VASP made r²SCAN+rVV10 single points on the same structures for 1099 steps of smaller fragments without spin. Its barriers differed from our DFT code's by a mean 0.004 eV (0.6% of their mean size), and by at most 0.03."], "outcome": "The top is a saddle that was converged on DFT's forces, with a negative curvature along its mode. DFT relaxations from its two sides gave the structures before and after it. Those could stop at 0.05 eV/Å, so either may be a shelf and no true minimum.", "top_above_the_reactants_eV": {"rev-vdW-DF2": 1.15, "r²SCAN+rVV10": 1.49, "optB88-vdW": 1.08, "RPBE": 1.1, "range": "0.41 eV, 34% of their mean size (0.41 eV without RPBE)"}, "reaction_energy_eV": {"rev-vdW-DF2": 0.66, "r²SCAN+rVV10": 1.01, "optB88-vdW": 0.62, "RPBE": 0.57, "range": "0.44 eV, 62% of their mean size (0.39 eV without RPBE)", "signs": "agree"}, "rates": {"about": "By transition-state theory, at kT/h over the highest in free energy of the top and the two sides, with no tunnelling, diffusion or count of equivalent paths. Where two fragments meet, a constant is per site, and is to be multiplied by both coverages. The adsorbate's atoms vibrate harmonically on a rigid slab, with imaginary modes and those under 50 cm⁻¹ raised to that, which understates the entropy of what is loosely bound.", "°C": [200, 300, 400], "forward": {"rev-vdW-DF2_zero_point_change_to_the_top_eV": -0.08, "rev-vdW-DF2_prefactor_over_the_top_at_300_°C_per_s": "2.0e+13", "log10_rate_constant_per_s": {"rev-vdW-DF2": [1.9, 3.9, 5.4], "r²SCAN+rVV10": [-1.8, 0.9, 2.8], "optB88-vdW": [2.6, 4.5, 5.9], "RPBE": [2.4, 4.3, 5.7], "range": [4.4, 3.6, 3.1], "range_without_RPBE": [4.4, 3.6, 3.1]}}, "backward": {"rev-vdW-DF2_zero_point_change_to_the_top_eV": -0.03, "rev-vdW-DF2_prefactor_over_the_top_at_300_°C_per_s": "5.0e+12", "log10_rate_constant_per_s": {"rev-vdW-DF2": [7.8, 8.7, 9.3], "r²SCAN+rVV10": [7.8, 8.7, 9.3], "optB88-vdW": [8.0, 8.9, 9.5], "RPBE": [7.3, 8.3, 8.9], "range": [0.7, 0.6, 0.6], "range_without_RPBE": [0.2, 0.2, 0.2]}}}, "in_rev-vdW-DF2": {"apart": {"Al(N(CH3)2)(hfac)*": "Al to 3 Al and 2 Cu; N to 1 Al; O to 1 Al (×2); C to 1 Al", "Al(hfac)*": "Al to 1 Al and 1 Cu; O to 1 Al (×2); C to 1 Al", "N(CH3)2*": "N to 2 Al"}, "along_the_path": {"before": {"eV_against_the_top_on_the_structures_mesh": -1.13, "parting_Al1–N6_Å": 1.94, "bonded": "Al to 3 Al and 2 Cu; N to 1 Al; O to 1 Al (×2); C to 1 Al"}, "top": {"eV_against_the_top_on_the_structures_mesh": 0.0, "parting_Al1–N6_Å": 3.41, "bonded": "Al to 2 Al and 1 Cu; N to 1 Al; O to 1 Al (×2); C to 1 Al"}, "after": {"eV_against_the_top_on_the_structures_mesh": -0.04, "parting_Al1–N6_Å": 3.66, "bonded": "Al to 2 Al and 1 Cu; N to 1 Al and 1 Cu; O to 1 Al (×2); C to 1 Al"}}, "at_the_top": {"bonds_to_the_slab_Å": {"Al1–Cu(s)": [2.54], "Al1–Al(s)": [2.74, 3.17], "N6–Al(s)": [1.88], "O11–Al(s)": [1.92], "C15–Al(s)": [2.19], "O16–Al(s)": [1.89]}, "own_bonds_Å": {"C2–N6": 1.46, "N6–C7": 1.45, "Al1–O11": 1.95, "O11–C12": 1.4, "C12–C13": 1.35, "C13–C15": 1.48, "Al1–O16": 1.9, "C15–O16": 1.45, "C15–C17": 1.52, "C17–F18": 1.36, "C17–F19": 1.36, "C17–F20": 1.37, "C12–C21": 1.5, "C21–F22": 1.35, "C21–F23": 1.36, "C21–F24": 1.36}, "bader_charge_e": -2.19, "bader_charges_e": {"Al1": 1.26, "C2": 0.33, "N6": -1.33, "C7": 0.34, "O11": -1.44, "C12": 0.44, "C13": -0.01, "C15": 0.02, "O16": -1.43, "C17": 1.69, "F18": -0.62, "F19": -0.64, "F20": -0.67, "C21": 1.73, "F22": -0.63, "F23": -0.64, "F24": -0.62}, "work_function_eV": {"clean": 4.1, "with_it": 4.34}, "d_band_centre_of_the_bonded_atoms_when_clean_eV": -3.42, "largest_move_of_a_slab_atom_Å": 0.49, "wavenumbers_cm-1": "18 35 39 53 57 64 82 90 102 115 138 149 152 170 193 220 223 255 267 279 284 291 300 319 331 356 391 419 465 486 491 501 516 560 589 614 628 683 730 776 839 862 918 925 992 1024 1036 1046 1063 1070 1092 1101 1127 1128 1173 1205 1258 1292 1370 1389 1401 1412 1426 1442 1621 2839 2843 2888 2907 2931 2982 3104", "structure_Å": "Al1 0.00 0.00 2.03; C2 -0.33 -3.28 3.01; H3 -0.42 -4.26 3.52; H4 -1.31 -3.03 2.57; H5 -0.12 -2.52 3.79; N6 0.71 -3.33 2.00; C7 1.97 -3.70 2.61; H8 2.40 -2.88 3.22; H9 1.86 -4.59 3.27; H10 2.72 -3.97 1.85; O11 1.92 0.31 1.93; C12 2.35 1.35 2.74; C13 1.75 2.56 2.81; H14 2.19 3.28 3.50; C15 0.56 2.99 2.06; O16 -0.25 1.85 1.67; C17 -0.29 3.86 2.98; F18 -0.71 3.22 4.10; F19 0.40 4.96 3.38; F20 -1.43 4.31 2.37; C21 3.46 0.94 3.67; F22 3.90 1.97 4.43; F23 4.54 0.44 3.00; F24 3.05 -0.05 4.51; Al(s) -0.86 1.51 -0.08; Al(s) 0.55 -2.59 0.28; Cu(s) -1.45 -0.97 0.18; Al(s) 2.67 0.37 0.16; Al(s) 1.27 4.08 0.29"}}, "notes": ["Whatever has over nine atoms other than H is in a wider cell than the rest. Each energy is taken against its own cell's clean slab."], "doubts": ["Some of these results are doubtful; see the notes after them."], "notes_on_the_results": {"doubts": ["On a rigid slab the saddle has no imaginary mode, so its lowest one is left out of the rates."]}, "run_times": ["a search for a fragment's poses with the learned potential PET-MAD (162 atoms): 4,007 s on 16 vCPUs (Intel Xeon).", "a search for a step's saddles with the learned potential PET-MAD (162 atoms): 2,366 s on 16 vCPUs (AMD EPYC).", "rev-vdW-DF2 search for a saddle and its ends in our DFT code, with the learned potential PET-MAD choosing the steps, 2 runs (162 atoms): 990 to 1,185 s each on 16 vCPUs (AMD EPYC, Intel Xeon).", "rev-vdW-DF2 relaxation of a slab in our DFT code (138 atoms): 83 s on 16 vCPUs (AMD EPYC).", "rev-vdW-DF2 single point on a slab in our DFT code, with a search for lower electronic states, 3 runs (138 to 162 atoms): 58 to 1,448 s each on 16 vCPUs (AMD EPYC, Intel Xeon).", "r²SCAN+rVV10 single point on a slab in our DFT code, with a search for lower electronic states, 2 runs (138 to 162 atoms): 311 to 767 s each on 16 vCPUs (AMD EPYC, Intel Xeon).", "optB88-vdW single point on a slab in our DFT code, with a search for lower electronic states, 2 runs (138 to 162 atoms): 193 to 238 s each on 16 vCPUs (Intel Xeon).", "RPBE single point on a slab in our DFT code, with a search for lower electronic states, 2 runs (138 to 162 atoms): 166 s each on 16 vCPUs (Intel Xeon).", "searches for saddles and their ends with a learned potential, and not DFT (162 atoms): 37 s on one shared H100.", "rev-vdW-DF2 force constants of an adsorbate by finite differences in our DFT code, 4 runs (162 atoms): 1,436 to 1,846 s each on 16 vCPUs (AMD EPYC, Intel Xeon)."]}